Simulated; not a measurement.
{"formula": "HfV4Mo5", "space_group": "P4/mmm", "property": "relaxed structure and formation energy", "method": {"name": "r²SCAN", "program": "dft", "known_error": "On alloys and other crystals with few anions or none in our tests, it missed measured formation enthalpies by 0.05 eV per atom and volumes by 1.5% on average. Its competing phases and elements may have used any of our builds. Put on one zero, their energies agreed within 0.13 meV per atom in nine of ten, but about one magnetic run in fifty ended in another state."}, "notes": ["A learned potential took the relaxation's first steps, and DFT finished it. No distortion of lower symmetry was looked for, except any that an order of spins or orbitals brings, so the crystal may be unstable against one.", "The values with spin–orbit coupling rest on a further run, with no atom moved. All the others leave it out.", "The hull is built from a list of measured and predicted phases of these elements, in the same method. Most of those were relaxed by a learned potential and then loosely by DFT, which in a few left the potential's cell as it was.", "In our tests the cohesive energies of 22 transition metals missed by 0.4 eV per atom on average, and a compound carries its elements' errors in proportion.", "The states at the Fermi level are averaged over about 0.1 eV.", "A label such as V1 counts that element's sites, in the structure's order.", "The formation energy is relative to hcp Hf, bcc V and bcc Mo.", "Our list of phases has no other structure of this formula, so none was compared."], "values": {"formation_energy_eV_per_atom": -0.069, "energy_above_hull_meV_per_atom": 75, "cohesive_energy_eV_per_atom": 5.39, "band_gap_eV": 0.0, "states_at_fermi_level_per_eV_per_atom": 0.88, "unenhanced_sommerfeld_coefficient_mJ_per_K2_per_mol_of_atoms": 2.07, "density_g_per_cm3": 9.51, "volume_Å3_per_atom": 15.05, "magnetic_order": "none", "formation_energy_with_spin_orbit_eV_per_atom": -0.071, "band_gap_with_spin_orbit_eV": 0.0, "states_at_fermi_level_with_spin_orbit_per_eV_per_atom": 0.87, "dimensions_of_bonding": 3, "is_polar": false, "nearest_neighbours_Å": {"V–Mo": 2.63, "Hf–Mo": 2.86}, "neighbours": {"Hf": "8 Mo at 2.86 Å, 4 Hf at 3.09 Å and 2 V at 3.30 Å", "V1": "8 Mo (4 at 2.63 and 4 at 2.68 Å), 5 V (1 at 3.06 and 4 at 3.09 Å) and 1 Hf at 3.30 Å", "V2": "8 Mo at 2.66 Å and 6 V (1 at 3.03, 1 at 3.06 and 4 at 3.09 Å)", "Mo1": "8 V at 2.66 Å and 6 Mo (2 at 3.03 and 4 at 3.09 Å)", "Mo2": "4 V at 2.63 Å, 4 Hf at 2.86 Å and 5 Mo (1 at 3.00 and 4 at 3.09 Å)", "Mo3": "8 V (4 at 2.66 and 4 at 2.68 Å) and 6 Mo (1 at 3.00, 1 at 3.03 and 4 at 3.09 Å)"}, "lowest_mixture_of_other_formulas": [{"formula": "VMo", "space_group": "Pm-3m", "share_of_atoms": 0.7, "formation_energy_eV_per_atom": -0.13, "structure_is_from": "OQMD"}, {"formula": "Hf2VMo3", "space_group": "R-3m", "share_of_atoms": 0.3, "formation_energy_eV_per_atom": -0.177, "structure_is_from": "our own calculations"}], "energy_above_that_mixture_meV_per_atom": 75}, "structure": {"cell": {"a": 3.091, "c": 15.749}, "sites": [["Hf", "1a", 0, 0, 0], ["V", "2g", 0, 0, 0.2094], ["V", "2g", 0, 0, 0.4038], ["Mo", "1d", 0.5, 0.5, 0.5], ["Mo", "2h", 0.5, 0.5, 0.1168], ["Mo", "2h", 0.5, 0.5, 0.3076]], "relaxed_in": "r²SCAN", "before_relaxation": {"source": "a calculated one from the Alexandria database", "space_group": "P4/mmm", "cell": {"a": 3.108, "c": 15.818}, "sites": [["Hf", "1a", 0, 0, 0], ["V", "2g", 0, 0, 0.2095], ["V", "2g", 0, 0, 0.4038], ["Mo", "1d", 0.5, 0.5, 0.5], ["Mo", "2h", 0.5, 0.5, 0.1165], ["Mo", "2h", 0.5, 0.5, 0.3075]]}}, "notes_on_the_results": {"notes": ["No lower state came from starting with parallel or opposed spins."]}, "run_times": {"relaxation_and_ground_state": ["The learned potential PET-OMat, first guess at the structure, which DFT may not use (10 atoms): 11 s on 4 vCPUs (Intel Xeon).", "r²SCAN single point, 18 runs (10 atoms): from 11 s (256 k-points, light settings) to 30 s (256 k-points, spin-polarised, light settings) on 4 vCPUs, summing to 6.4 min.", "r²SCAN single point, 2 runs (20 atoms, 128 k-points, spin-polarised, light settings): 16 to 19 s each on 16 vCPUs (AMD EPYC).", "r²SCAN relaxation (10 atoms, 288 k-points, 5 steps): 13 s on 16 vCPUs (Intel Xeon).", "r²SCAN single point with band energies (10 atoms, 324 k-points, bands at 162 k-points): 10 s on 16 vCPUs (AMD EPYC).", "r²SCAN single point with density of states (10 atoms, 162 k-points, 1,296-point k-mesh for the density of states): 22 s on 4 vCPUs (AMD EPYC).", "r²SCAN+SOC single point with density of states (10 atoms, 162 k-points, 1,296-point k-mesh for the density of states): 25 s on 16 vCPUs (AMD EPYC).", "Together these used 50 vCPU-minutes."]}}